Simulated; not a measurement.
{"material": "amorphous Si₆₈Ca₃₂ oxynitride with 18% N", "nominal_atomic_percent": {"Ca": 12.59, "N": 10.92, "O": 49.73, "Si": 26.76}, "how_its_cells_were_made": "The learned potential PET-MAD-S 1.6 cooled 6 melts of about 100 atoms (starting temperature 3700 to 4100 K) at 82 to 91 K/ps, with its pressure corrected to DFT's, to 45% of their starting temperature, and then to 300 K in a few ps. VASP, in r²SCAN+rVV10 without spin, then relaxed each glass's atoms and volume at 0 K. Springs kept the hot anions from pairing. So fast a quench leaves more disorder than a real glass has, and the composition may really crystallise or unmix.", "cells": 6, "density": {"method": "The volume that VASP's r²SCAN+rVV10 gave after the learned potential's quench.", "known_error": "It was 4% from the measured density (root mean square) in 45 oxide glasses and dense films.", "g_per_cm3": 2.74}, "thermal_conductivity": {"method": "Calculated by the harmonic theory of Allen and Feldman, in r²SCAN+rVV10 without spin, by our plane-wave PAW DFT code. That relaxed each cell's atoms again at its volume, to 0.003 eV/Å, and found its force constants by perturbation theory, at 500 eV and Γ. They were interpolated to 4×4×4 wavevectors, with the long-ranged forces of the Born charges. A mode's diffusivity sums its couplings to the others by the heat flux, and we gave that sum's delta function a Gaussian's standard deviation of 1.3 to 1.5 meV, which is four spacings of the lower half of the modes. The modes have Bose–Einstein statistics, and the structure is frozen at every temperature. Anharmonicity, the long free paths of sound waves, any electrons' heat and a film's interfaces are left out.", "known_error": "It usually reads low, and it failed its check on films. For about 55 bulk oxide glasses at room temperature, it gave a median 0.8 of the measured value, and 0.65 to 1.1 for eight in ten. About a quarter of those were measured as diffusivities, which we multiplied by our own heat capacities. For 19 oxide and nitride films the median was 0.8 too, but that range was 0.5 to 1.6, and it predicted the changes between one laboratory's films no better than assuming none. In–Zn and In–Ga–Zn oxides read 0.45 to 0.75, and no oxide of Hf or Zr could be checked. Other temperatures are nearly unchecked, and the cold values can be much lower still, as Si₃N₄'s was at 100 K.", "numerical_tests": "In tests on three to fourteen oxide cells each, other k-points, a higher cutoff or HSE06 moved the value at 300 K by under 2%. Twice the atoms moved Al₂O₃'s by 2%, and SiO₂'s by −1 ± 8%. VASP's force constants, with our own sum, agreed within 3% in two cells.", "at_300_k_w_per_m_k": 0.871, "its_standard_error_over_the_cells": 0.004, "by_cell_at_300_k_w_per_m_k": {"1": 0.881, "2": 0.851, "3": 0.871, "4": 0.879, "5": 0.872, "6": 0.874}, "thermal_diffusivity_at_300_k_mm2_per_s": 0.441, "by_temperature_w_per_m_k": {"100 K": 0.443, "150 K": 0.614, "200 K": 0.73, "250 K": 0.811, "300 K": 0.871, "400 K": 0.951, "500 K": 1.0, "600 K": 1.03}}, "minimum_thermal_conductivity": {"method": "Cahill and Pohl's formula, for comparison, with the speeds of sound from Voigt's averages of VASP's r²SCAN+rVV10 elastic constants. For those a learned potential proposed how the ions follow a strain.", "known_error": "For about 75 oxides and nitrides, the value at 300 K was a median 1.0 times the measured one, and 0.7 to 1.6 for eight in ten. Such cells' Young's moduli average about a fifth under the measured ones, so the speeds are probably a tenth low.", "longitudinal_and_transverse_speeds_km_per_s": [6.13, 3.47], "at_300_k_w_per_m_k": 1.1, "at_high_temperature_w_per_m_k": 1.3}, "thermodynamics": {"method": "Our harmonic sums over the same r²SCAN+rVV10 modes of our DFT code, at constant volume.", "known_error": "They weren't checked against measurements. They leave out anharmonicity, expansion, the glass transition and the configurational entropy.", "heat_capacity_j_per_g_k": {"100 K": 0.27, "150 K": 0.42, "200 K": 0.542, "250 K": 0.641, "300 K": 0.722, "400 K": 0.842, "500 K": 0.92, "600 K": 0.973}, "vibrational_entropy_at_300_k_j_per_k_and_mole_of_atoms": 15.5, "zero_point_energy_mev_per_atom": 93.6}, "vibrations": {"method": "Our sums over the same harmonic r²SCAN+rVV10 modes and Allen–Feldman diffusivities of our DFT code, with the cells pooled. A participation ratio is 1 where all atoms share a mode's energy equally.", "known_error": "They weren't checked against measurements. In four cells of various glasses, VASP's wavenumbers agreed within about 5 cm⁻¹ (root mean square). So small a cell describes the lowest band poorly, and overstates a localised mode's participation ratio.", "columns": ["per cent of the modes", "their mean diffusivity in mm²/s", "per cent of the conductivity at 300 K", "their mean participation ratio at Γ", "per cent of the infrared intensity at Γ, by the Born charges of every cell"], "by_wavenumber_per_cm": {"0 to 100": [5.8, 0.839, 17.0, 0.3, 0.7], "100 to 200": [14.4, 0.613, 30.0, 0.36, 3.0], "200 to 300": [14.5, 0.471, 21.6, 0.42, 4.7], "300 to 400": [12.9, 0.366, 13.4, 0.46, 5.5], "400 to 500": [11.9, 0.322, 9.4, 0.44, 9.8], "500 to 600": [6.5, 0.215, 2.9, 0.34, 4.2], "600 to 700": [4.9, 0.19, 1.5, 0.28, 3.3], "700 to 800": [5.9, 0.185, 1.5, 0.27, 7.0], "800 to 900": [4.9, 0.105, 0.5, 0.14, 10.9], "900 to 1000": [7.6, 0.148, 0.9, 0.17, 24.8], "1000 to 1100": [6.7, 0.221, 0.9, 0.17, 16.5], "1100 to 1200": [3.4, 0.18, 0.3, 0.08, 7.7], "1200 to 1300": [0.7, 0.101, 0.0, 0.03, 1.8]}}, "dielectric_response": {"method": "Perturbation theory in r²SCAN+rVV10 by our DFT code, on a shifted 2×2×2 mesh, with the ions' part from the harmonic modes at Γ. One soft mode can dominate that part in a cell, so these are medians over every cell.", "known_error": "These weren't themselves checked against measurements. In 356 oxide cells both constants were a median 2% above those of a method in VASP, whose static constant erred by about 25% against measured oxides. That one was 1.6 to 1.8 times too high for five of nine films with much La or Zr, and only 0.4 to 0.6 of the four highest measured constants, those of Nb₂O₅, SrTa₂O₆, LaLuO₃ and a bismuth borate.", "electronic_dielectric_constant": 2.78, "static_dielectric_constant": 8.26, "mean_born_charges_e": {"Ca": 2.38, "N": -2.1, "O": -1.81, "Si": 3.1}}, "run_times": ["r²SCAN+rVV10 relaxation, perturbation theory with a field and Allen–Feldman sums in our DFT code, 6 runs (94 to 104 atoms): 392 to 470 s each on 16 vCPUs (AMD EPYC)."]}